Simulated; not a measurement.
{"formula": "Rb2OsBr6", "space_group": "I4/mmm", "property": "magnetic ordering temperature, exchange couplings and magnons", "method": {"name": "r²SCAN+rVV10 fit to collinear orders' energies, with a classical Monte Carlo", "program": "The DFT code and UppASD 6.0.2", "known_error": "On insulators in our tests, it came within a quarter of the measured ordering temperature for 8 of 17, and was mostly too high."}, "notes": ["The couplings are from the energies of collinear orders, with the relaxed crystal held. 9 runs were made, in cells of up to 36 atoms. The k-meshes have 16 to 36 points.", "The magnons are from linear spin-wave theory without anisotropy.", "The Curie–Weiss temperature is much rougher than an ordering temperature, and can have the wrong sign where couplings compete.", "A coupling's neighbours are the number of such pairs that an atom of its first site has, on average.", "With the same couplings, quantum spins S would have mean-field and Curie–Weiss temperatures (S + 1)/S times as large as these classical ones.", "The values leave out spin–orbit coupling.", "The remaining notes are on the crystal's structure and ground state.", "The ground state's two gaps alone don't show whether spin–orbit coupling has inverted the bands.", "Without a U, the gap in r²SCAN+rVV10 of a compound with moments on an open d shell can be several times too narrow.", "With spin–orbit coupling a gap in r²SCAN+rVV10 is usually too narrow, unless the bands are inverted, so it needn't be nearer the real one than the gap without.", "The magnetic orders were compared without spin–orbit coupling, which is strong on Os, and can change which is lowest.", "r²SCAN+rVV10 can choose the wrong magnetic order, or give one to a crystal that really has none."], "caution": "Some of these results are doubtful; see the notes after them.", "structure": {"cell": {"a": 7.491, "c": 9.884}, "sites": [["Rb", "4d", 0, 0.5, 0.25], ["Os", "2a", 0, 0, 0], ["Br", "4e", 0, 0, 0.249], ["Br", "8h", 0.2368, 0.2368, 0]], "relaxed_in": "r²SCAN+rVV10", "starting_structure": "a calculated one, made by putting other elements into a structure from the Materials Project or the Crystallography Open Database and relaxing it with the learned potential PET-OMat"}, "values": {"neel_temperature_K": 85, "mean_field_temperature_K": 111, "curie_weiss_temperature_K": -111, "model_keeps_the_order": true, "magnon_bandwidth_meV": 29, "fastest_magnon_speed_km_per_s": 22, "slowest_magnon_speed_km_per_s": 16, "mean_spins_with_what_they_induce_μB": {"Os": 2.0}, "chief_couplings": [{"pair": "Os–Os", "distance_Å": 7.24, "neighbours": 8, "spins": "opposed", "J_meV": -3.59}]}, "ground_state": {"method": "r²SCAN+rVV10", "program": "dft", "energy_above_hull_meV_per_atom": 0, "magnetic_order": "antiferromagnetic"}, "notes_on_the_results": {"notes": ["They are fitted to E = −Σ J e·e over pairs of unit vectors, so a positive J favours parallel spins. There are 2 couplings, out to 7.5 Å, which take in those of longer bonds. Of the couplings, 1 is too small to tell from none, and taken as none. The fit misses the energies by 1.1 meV per spin, where those energies span 29 meV per spin. So large a misfit could hide weak couplings that matter, so the results are rough.", "All of one atom's couplings add up to: Os +28.7 meV. In such a sum each counts as positive where it favours this order. In the model, parallel spins lie 29 meV per spin above this order, with the structure held.", "In the model this order is stable against every small turn, so no spiral, canting or other order lies lower.", "The remaining notes are on the crystal's structure and ground state.", "The crystal's relaxation began in space group Fm-3m with 9 atoms in the primitive cell, and didn't keep that symmetry.", "By the formula's charges, its Os has four 5d electrons, and in an octahedron spin–orbit coupling usually leaves such an ion with no moment (J = 0). So the real crystal may well have no moments on Os, and no order of them. In our tests K₂OsBr₆ and Ba₂YIrO₆ kept their moments even with the coupling, though both are really non-magnetic (Warzanowski et al., doi:10.1103/PhysRevB.108.125120, 2023; and Hammerath et al., arXiv:1707.06027, 2017)."]}, "run_times": {"this_property": ["r²SCAN+rVV10 single point, 2 runs (18 atoms, 36 k-points, spin-polarised): 28 to 40 s each on 4 vCPUs (Intel Xeon).", "r²SCAN+rVV10 single point, 7 runs (36 atoms, spin-polarised): from 6 s to 69 s (both of those: 16 k-points) on 16 vCPUs, summing to 3.1 min.", "UppASD, classical Heisenberg Monte Carlo temperature scan with the model's ground state and spin waves (2 spins and 8 couplings per cell, supercells of some thousands of spins): 20 s on 16 vCPUs (AMD EPYC).", "Together these used 59 vCPU-minutes."]}}